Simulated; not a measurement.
{"formula": "Sr6CaHf(BO3)6", "space_group": "R-3", "property": "spin–orbit splittings at the band edges", "method": {"name": "r²SCAN with spin–orbit coupling", "program": "dft", "known_error": "In our tests on 11 semiconductors with no atom heavier than tellurium, r²SCAN's split-off energies were typically 5% under the measured ones (in Carrier and Wei, arXiv:cond-mat/0403409), while its gaps are usually too narrow, and its spin splittings have had only one test against measurement (Sakano et al., arXiv:1205.3005)."}, "notes": ["The bands, and so the gap, were made self-consistent with spin–orbit coupling, with no atom moved.", "The crystal has an inversion, which with time reversal keeps every level twofold, so no band's spins are split.", "Coordinates of k are in the reciprocal axes of the conventional cell.", "The remaining notes are on the crystal's structure and ground state.", "The gap in r²SCAN is typically 20 to 30% too narrow, by our tests."], "structure": {"cell": {"a": 12.291, "c": 9.325}, "sites": [["Sr", "18f", 0.0362, 0.4666, 0.3128], ["Ca", "3a", 0, 0, 0], ["Hf", "3b", 0, 0, 0.5], ["B", "18f", 0.0597, 0.1961, 0.2376], ["O", "18f", 0.0068, 0.2641, 0.1906], ["O", "18f", 0.0345, 0.8669, 0.1538], ["O", "18f", 0.0437, 0.1587, 0.3825]], "relaxed_in": "r²SCAN", "starting_structure": "a calculated one from the Materials Cloud three-dimensional crystals database, as copied in the data set Massive Atomic Diversity"}, "values": {"r²SCAN_gap_without_the_coupling_eV": 5.31, "r²SCAN_gap_with_the_coupling_eV": 5.28, "valence_top_at": "near k = (0.71, −0.58, 0.17)", "conduction_bottom_at": "Γ", "valence_spin_splitting_meV": 0, "valence_spin_splitting_coefficient_α_eV_Å": 0, "conduction_split_off_energy_eV": 0.16, "conduction_spin_splitting_meV": 0, "conduction_spin_splitting_coefficient_α_eV_Å": 0}, "ground_state": {"method": "r²SCAN", "program": "dft", "energy_above_hull_meV_per_atom": 0, "magnetic_order": "none"}, "notes_on_the_results": {"notes": ["Without the coupling, the conduction edge at Γ has three levels within 161 meV. With it, the second pair of levels there lies 136 meV higher than the first, and the third 268 meV higher. That fits one threefold level which the crystal field has split, with a split-off energy of 164 meV, though the levels' orbitals weren't examined.", "Without the coupling, the valence edge isn't a threefold level that lies clear of the other bands, so it gets no split-off energy."]}, "run_times": {"this_property": ["r²SCAN+SOC single point with band energies (32 atoms, 3×3×3 k-mesh, with a search for the band edges over many further k-points): 24 s on 16 vCPUs (AMD EPYC)."]}}